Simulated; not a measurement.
{"material": "amorphous SiO₂/largely crystalline HfO₂ with an oxide layer of 75% Sc and 25% Ge", "family": "dipole layers between amorphous silica and largely crystalline hafnia", "design": {"dopant": "Ge", "codopant": "Sc", "share": 75}, "added_cations_1e14_per_cm2": {"Ge": 1.81, "Sc": 5.44}, "method": "Learned potentials made this structure. NEP89 quenched the two films, and PET-MAD relaxed them, and then, with every mass set to 25 u, melted the middle of the stack at 5000 K, held it at 3200 K for 4.5 ps, cooled it to 1400 K in 9 ps and then to 100 K, and relaxed it. r²SCAN at 500 eV (PAW, Γ point, dipole correction) then relaxed it for up to 12 steps, towards 0.12 eV/Å. Atoms tagged 0 stayed where the potentials put them, and those tagged 2 moved as one body. The undoped stacks' and crystalline oxides' values were calculated beforehand in the DFT code, with the same PAW files. A threshold shift is the vacuum step of a blank, which is the same stack with a layer of HfO₂, less this stack's.", "check_against_measurements": "This method missed its check: for six elements, differences between mean shifts were 0.32 V off, where 0.25 was allowed and predicting no change gives 0.44. That supports a large change's direction, and not its size. The other quantities are unchecked. No measured shift was compared for Ge. Measured with Sc alone, in other stacks: −0.05 V for a whole film of its oxide, with fixed charge taken out (Adachi et al., ECS Transactions 11(4), 157, 2007).", "limits": "There is no silicon channel, gate metal or fixed charge, and the layer was put at the interface by hand. The potentials have no explicit long-range electrostatics. PET-MAD's energies favour large dipoles more than r²SCAN's do, so it probably exaggerates differences between layers. The slab's free faces can set its gap. The melt's height is fixed by an assumed volume for each oxide, which the added thickness mostly repeats.", "note": "This is one small glass. Its step scatters from glass to glass by 0.6 to 1.2 V, depending on the layer, so only the mean of many is a prediction. A state's shares are as the DFT code divides it among the atoms, and another division would give other shares.", "zero_of_the_shifts": "The blank only adds HfO₂ to HfO₂, which should shift nothing, yet its vacuum step lies 0.26 ± 0.05 V from that of the stack with no layer, for an unknown cause. So the zero of these shifts is unsure by about that much, and those from the blank were mostly more negative than the measured ones. This layer's mean shift is negative from the blank and positive from the stack with no layer, so the calculation doesn't show which way it moves a threshold.", "threshold_shift_of_all_cells_V": {"mean": -0.05, "standard_error": 0.074, "cells": 128, "mean_from_the_stack_with_no_layer": 0.215}, "r2SCAN": {"vacuum_step_hafnia_less_silica_eV": -1.42, "slab_gap_eV": 4.141, "highest_filled_state_shares": {"O": 0.93, "Si": 0.01, "Hf": 0.0, "Ge": 0.0, "Sc": 0.05}, "lowest_empty_state_shares": {"O": 0.42, "Si": 0.02, "Hf": 0.33, "Ge": 0.03, "Sc": 0.2}, "threshold_shift_V": 0.081, "largest_force_left_eV_per_angstrom": 0.098, "dopants": {"Ge": {"effective_coordination_number": 3.89, "oxygen_bond_angstrom": 1.763, "share_of_its_oxygens_on_Si": 0.38, "share_of_its_oxygens_on_Hf": 0.5}, "Sc": {"effective_coordination_number": 4.56, "oxygen_bond_angstrom": 2.058, "share_of_its_oxygens_on_Si": 0.5, "share_of_its_oxygens_on_Hf": 0.42}}, "Si_O_Si_bridges": 40, "oxygens_on_one_Si": 16, "O_O_bonds": 0}, "structure_from_the_learned_potentials": {"cell_angstrom": [10.5, 10.5, 29.0], "elements": "O Si O O O O Si O O O Si O O O Si O O Si O Si O Si O O O Si O Si Si O Si Si O O O O Si O O O O O Si O O O O O Si Si Si Si O O O O O O O O Si O O Si Si Si O O Si O Si O Hf O O O Hf Hf Hf O O O Hf Hf O O O Hf Hf O O Hf O O O O Hf O O Hf Hf Hf O O O O O O Hf O Hf O O O O O Hf O Hf Hf O Hf O Hf O O O O O O Hf O Hf O O O O O Hf Hf O O O O Ge O Sc Sc O Sc O O Sc O Sc O O O O O Ge Sc O O O", "tags": "101011110110010110111010100010111101110000100001001010100100000101101100222222211122122112121111122112221122211121212121212121212211221212111211111111111111111111111", "positions_angstrom": [[5.324, 3.81, 14.468], [9.276, 6.598, 8.868], [7.132, 1.238, 11.382], [2.996, 5.014, 5.151], [2.082, 6.392, 14.159], [8.517, 2.356, 13.192], [2.254, 4.106, 16.697], [8.589, 10.181, 12.991], [1.563, 6.036, 6.882], [8.72, 6.215, 10.335], [7.599, 1.019, 12.935], [9.256, 2.443, 7.435], [2.486, 1.594, 8.875], [7.536, 8.482, 14.849], [8.118, 1.306, 7.324], [6.327, 9.666, 9.896], [4.247, 7.245, 10.974], [5.619, 5.34, 8.422], [3.365, 0.012, 11.355], [3.498, 0.694, 9.836], [7.503, 5.284, 15.273], [3.418, 9.474, 7.405], [3.173, 2.484, 13.347], [8.483, 7.932, 8.349], [3.395, 3.87, 17.902], [4.455, 5.193, 5.854], [5.246, 6.572, 5.491], [1.819, 4.564, 6.218], [9.513, 3.45, 12.557], [4.248, 5.209, 7.512], [1.686, 2.346, 12.682], [0.807, 3.776, 10.355], [4.948, 1.385, 10.002], [1.842, 2.695, 11.097], [0.328, 7.123, 8.814], [8.908, 4.945, 12.701], [7.86, 8.758, 13.26], [1.819, 8.448, 12.289], [0.644, 3.569, 8.722], [4.739, 2.2, 7.568], [10.146, 8.079, 6.44], [4.772, 8.794, 6.829], [8.233, 6.159, 11.882], [6.522, 4.073, 7.903], [7.016, 1.912, 6.29], [3.622, 9.763, 9.008], [6.17, 6.789, 7.95], [9.842, 3.317, 10.961], [5.922, 2.996, 6.812], [5.887, 7.631, 6.576], [6.483, 0.766, 9.992], [8.675, 8.676, 6.924], [1.215, 7.716, 18.298], [8.685, 10.321, 6.973], [6.385, 0.732, 13.944], [0.257, 4.085, 6.115], [2.465, 3.141, 6.739], [8.688, 7.532, 12.611], [2.119, 8.528, 7.258], [7.323, 1.287, 8.739], [10.026, 3.853, 7.568], [3.101, 0.407, 6.672], [5.366, 3.873, 5.552], [5.1, 5.9, 11.37], [0.922, 7.451, 7.321], [6.323, 4.33, 15.747], [1.293, 5.235, 10.882], [9.201, 5.213, 7.969], [3.964, 2.889, 14.69], [5.302, 5.104, 9.973], [3.167, 1.871, 7.42], [7.318, 8.254, 6.086], [9.634, 2.444, 22.32], [8.279, 9.447, 23.78], [3.028, 5.943, 23.79], [8.279, 5.943, 23.782], [9.647, 5.942, 22.313], [6.977, 4.191, 23.419], [9.646, 9.444, 22.311], [9.427, 6.094, 20.163], [6.554, 7.74, 17.945], [10.129, 6.726, 16.005], [1.732, 7.693, 23.42], [6.984, 7.694, 23.411], [4.046, 5.765, 20.116], [8.22, 0.707, 21.83], [5.829, 2.445, 23.848], [8.084, 0.577, 19.711], [7.985, 7.658, 19.622], [2.97, 4.186, 21.839], [1.606, 9.445, 20.049], [1.724, 0.695, 23.427], [6.511, 2.975, 16.583], [4.156, 9.544, 20.185], [4.103, 2.411, 20.105], [9.408, 0.578, 18.189], [5.352, 9.415, 18.518], [0.576, 2.444, 23.849], [5.499, 4.191, 22.035], [3.031, 10.377, 16.272], [2.672, 4.037, 19.841], [4.394, 5.944, 22.317], [0.251, 4.191, 22.037], [5.839, 5.949, 23.84], [3.029, 4.128, 15.279], [4.813, 9.539, 16.47], [2.983, 7.696, 21.836], [5.498, 0.698, 22.035], [4.382, 2.445, 22.326], [8.2, 5.784, 17.957], [2.729, 0.644, 19.723], [9.404, 9.448, 20.204], [5.84, 9.442, 23.841], [6.446, 0.925, 18.565], [5.509, 7.695, 22.023], [1.486, 2.358, 19.72], [6.977, 0.696, 23.418], [6.88, 9.354, 19.891], [4.394, 9.445, 22.319], [0.184, 9.439, 18.567], [3.02, 2.446, 23.808], [2.617, 7.513, 19.736], [8.221, 4.184, 21.831], [8.131, 4.423, 19.592], [0.587, 5.947, 23.844], [1.547, 0.297, 17.79], [3.028, 9.446, 23.791], [1.16, 2.973, 16.761], [0.25, 0.698, 22.036], [2.969, 0.707, 21.84], [5.458, 6.015, 18.539], [9.26, 8.025, 18.042], [1.726, 4.191, 23.426], [8.271, 2.445, 23.799], [6.346, 8.873, 12.604], [0.261, 7.694, 22.027], [3.98, 1.794, 15.876], [8.234, 7.696, 21.826], [5.23, 2.408, 18.014], [10.385, 6.098, 18.185], [8.865, 2.452, 20.062], [0.586, 9.441, 23.842], [1.711, 5.657, 16.832], [6.186, 3.948, 18.961], [2.35, 9.983, 12.797], [1.527, 5.673, 19.614], [5.52, 9.409, 14.554], [0.061, 2.277, 18.259], [4.099, 7.647, 18.42], [2.28, 6.526, 12.041], [6.779, 6.105, 20.085], [6.604, 6.055, 11.955], [8.054, 6.958, 16.228], [5.285, 5.39, 16.539], [5.049, 9.029, 11.138], [3.423, 10.162, 14.184], [4.721, 7.616, 14.344], [0.495, 3.286, 13.285], [3.974, 0.614, 18.133], [9.917, 4.127, 18.46], [1.311, 7.051, 15.589], [4.171, 5.891, 14.51], [1.834, 8.687, 15.908], [4.044, 5.338, 12.479], [1.211, 0.797, 12.91]]}, "structure_after_r2SCAN": {"cell_angstrom": [10.5, 10.5, 29.0], "elements": "O Si O O O O Si O O O Si O O O Si O O Si O Si O Si O O O Si O Si Si O Si Si O O O O Si O O O O O Si O O O O O Si Si Si Si O O O O O O O O Si O O Si Si Si O O Si O Si O Hf O O O Hf Hf Hf O O O Hf Hf O O O Hf Hf O O Hf O O O O Hf O O Hf Hf Hf O O O O O O Hf O Hf O O O O O Hf O Hf Hf O Hf O Hf O O O O O O Hf O Hf O O O O O Hf Hf O O O O Ge O Sc Sc O Sc O O Sc O Sc O O O O O Ge Sc O O O", "tags": "101011110110010110111010100010111101110000100001001010100100000101101100222222211122122112121111122112221122211121212121212121212211221212111211111111111111111111111", "positions_angstrom": [[5.107, 3.778, 14.289], [9.276, 6.598, 8.868], [7.124, 1.231, 11.343], [2.996, 5.014, 5.151], [1.861, 6.41, 14.009], [8.359, 2.399, 13.194], [1.949, 4.081, 16.453], [8.428, 10.208, 13.037], [1.563, 6.036, 6.882], [8.666, 6.252, 10.324], [7.455, 1.051, 12.927], [9.256, 2.443, 7.435], [2.486, 1.594, 8.875], [7.23, 8.524, 14.773], [8.118, 1.306, 7.324], [6.359, 9.626, 9.82], [4.144, 7.244, 10.866], [5.619, 5.34, 8.422], [3.226, 0.021, 11.309], [3.461, 0.7, 9.833], [7.215, 5.29, 15.067], [3.418, 9.474, 7.405], [2.983, 2.392, 13.238], [8.483, 7.932, 8.349], [3.054, 3.868, 17.69], [4.455, 5.193, 5.854], [5.246, 6.572, 5.491], [1.819, 4.564, 6.218], [9.359, 3.472, 12.525], [4.248, 5.209, 7.512], [1.486, 2.317, 12.609], [0.676, 3.788, 10.345], [4.939, 1.301, 10.024], [1.692, 2.703, 11.049], [0.328, 7.123, 8.814], [8.782, 4.975, 12.666], [7.648, 8.797, 13.209], [1.614, 8.457, 12.093], [0.644, 3.569, 8.722], [4.739, 2.2, 7.568], [10.146, 8.079, 6.44], [4.772, 8.794, 6.829], [8.113, 6.195, 11.852], [6.522, 4.073, 7.903], [7.016, 1.912, 6.29], [3.622, 9.763, 9.008], [6.17, 6.789, 7.95], [9.698, 3.329, 10.926], [5.922, 2.996, 6.812], [5.887, 7.631, 6.576], [6.491, 0.723, 9.971], [8.675, 8.676, 6.924], [0.807, 7.652, 18.077], [8.685, 10.321, 6.973], [6.181, 0.782, 13.864], [0.257, 4.085, 6.115], [2.465, 3.141, 6.739], [8.518, 7.574, 12.603], [2.119, 8.528, 7.258], [7.323, 1.287, 8.739], [10.026, 3.853, 7.568], [3.101, 0.407, 6.672], [5.366, 3.873, 5.552], [4.986, 5.911, 11.321], [0.922, 7.451, 7.321], [6.076, 4.307, 15.568], [1.125, 5.252, 10.854], [9.201, 5.213, 7.969], [3.761, 2.874, 14.55], [5.247, 5.082, 9.952], [3.167, 1.871, 7.42], [7.318, 8.254, 6.086], [9.188, 2.39, 22.082], [7.833, 9.394, 23.543], [2.582, 5.89, 23.553], [7.832, 5.89, 23.544], [9.2, 5.889, 22.076], [6.531, 4.138, 23.182], [9.2, 9.392, 22.074], [9.022, 6.036, 19.925], [6.155, 7.678, 17.751], [9.803, 6.703, 15.786], [1.286, 7.64, 23.182], [6.537, 7.641, 23.174], [3.624, 5.727, 19.897], [7.774, 0.654, 21.592], [5.383, 2.392, 23.61], [7.692, 0.532, 19.467], [7.586, 7.607, 19.4], [2.524, 4.133, 21.601], [1.178, 9.407, 19.799], [1.278, 0.642, 23.19], [6.229, 2.975, 16.439], [3.716, 9.474, 19.959], [3.685, 2.362, 19.877], [9.009, 0.526, 17.948], [4.96, 9.366, 18.331], [0.13, 2.39, 23.612], [5.053, 4.138, 21.798], [2.687, 10.357, 16.094], [2.259, 3.99, 19.608], [3.948, 5.891, 22.08], [-0.196, 4.138, 21.799], [5.392, 5.896, 23.602], [2.789, 4.111, 15.075], [4.47, 9.521, 16.292], [2.536, 7.643, 21.598], [5.052, 0.644, 21.798], [3.936, 2.392, 22.089], [7.813, 5.719, 17.739], [2.296, 0.607, 19.498], [8.998, 9.392, 19.956], [5.393, 9.389, 23.604], [6.052, 0.864, 18.338], [5.063, 7.642, 21.786], [1.073, 2.324, 19.452], [6.531, 0.643, 23.181], [6.481, 9.308, 19.686], [3.947, 9.392, 22.082], [-0.219, 9.389, 18.309], [2.574, 2.393, 23.57], [2.211, 7.473, 19.498], [7.775, 4.132, 21.594], [7.731, 4.353, 19.353], [0.141, 5.894, 23.606], [1.14, 0.281, 17.557], [2.582, 9.394, 23.554], [0.881, 2.922, 16.497], [-0.196, 0.645, 21.799], [2.523, 0.654, 21.603], [5.062, 5.964, 18.344], [8.848, 7.969, 17.797], [1.279, 4.138, 23.189], [7.824, 2.392, 23.561], [6.17, 8.939, 12.487], [-0.185, 7.641, 21.789], [3.754, 1.807, 15.771], [7.788, 7.643, 21.588], [4.852, 2.357, 17.786], [10.003, 6.018, 17.961], [8.454, 2.397, 19.845], [0.14, 9.388, 23.605], [1.376, 5.61, 16.612], [5.787, 3.895, 18.768], [2.122, 9.976, 12.646], [1.116, 5.61, 19.384], [5.246, 9.446, 14.408], [-0.3, 2.21, 17.933], [3.69, 7.597, 18.187], [2.153, 6.557, 11.916], [6.373, 6.055, 19.862], [6.484, 6.101, 11.902], [7.719, 6.962, 16.069], [4.995, 5.364, 16.327], [4.94, 9.038, 10.941], [3.147, 10.167, 14.061], [4.49, 7.639, 14.135], [0.34, 3.281, 13.246], [3.573, 0.562, 17.943], [9.53, 4.047, 18.2], [0.994, 7.023, 15.407], [3.951, 5.915, 14.399], [1.504, 8.665, 15.735], [3.889, 5.346, 12.379], [0.967, 0.775, 12.772]]}, "run_times": ["melt and quench of 2 cells with the learned potential PET-MAD, 64 runs (165 atoms): 1,991 to 5,880 s each on 4 vCPUs (AMD EPYC, Intel Xeon).", "r²SCAN relaxation, 128 runs (165 atoms): 129 to 1,307 s each on 16 vCPUs (AMD EPYC, Intel Xeon).", "HSE06 single point, 4 runs (165 atoms): 437 to 1,139 s each on 16 vCPUs (AMD EPYC, Intel Xeon)."]}